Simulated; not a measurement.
{"formula": "Ca2IrPtZn", "space_group": "Imm2", "property": "plasma frequency and Fermi velocity", "method": {"name": "r²SCAN", "program": "The DFT code and BoltzTraP2 26.3.1", "known_error": "In our tests on 28 metals, its plasma frequencies missed the measured ones by 13% in the median and were mostly too high, most of all in the magnets Fe and FeSn, at 1.7 and 2.6 times the measured."}, "notes": ["BoltzTraP2 interpolated the bands from 331 irreducible k-points. The sums over the Fermi surface are at 300 K, without spin–orbit coupling. The plasma frequency is Drude's, unscreened. All electrons are taken to have one mean free path λ, which isn't calculated. Correlations that make electrons heavier are left out."], "structure": {"cell": {"a": 4.144, "b": 8.683, "c": 5.691}, "sites": [["Ca", "4d", 0, 0.2976, 0], ["Ir", "2a", 0, 0, 0.2679], ["Pt", "2a", 0, 0, 0.7307], ["Zn", "2b", 0, 0.5, 0.5135]], "relaxed_in": "r²SCAN", "starting_structure": "a calculated one from the Open Quantum Materials Database"}, "values": {"plasma_frequency_eV": 4.19, "rms_fermi_velocity_1e5_m_per_s": 6.92, "resistivity_times_mean_free_path_1e-16_ohm_m2": 20.6, "lowest_plasma_frequency_eV": 3.47, "highest_plasma_frequency_eV": 4.74, "resistivity_times_mean_free_path_along_best_axis_1e-16_ohm_m2": 17.3, "resistivity_times_mean_free_path_along_worst_axis_1e-16_ohm_m2": 28.6}, "ground_state": {"method": "r²SCAN", "program": "dft", "energy_above_hull_meV_per_atom": 17, "magnetic_order": "none"}, "notes_on_the_results": {"notes": ["The plasma frequency is 4.74 eV along c, 4.27 along a and 3.47 along b, with a root mean square of 4.19. On their own k-mesh, these sums have 0.29 states per eV and atom at the Fermi level.", "The resistivity times λ is 17.3 × 10⁻¹⁶ Ω m² along c, 18.9 along a and 28.6 along b, with a harmonic mean of 20.6."]}, "run_times": {"this_property": ["r²SCAN single point with band energies, 3 runs (5 atoms, 576 k-points): from 39 s (bands at 136 k-points) to 41 s (bands at 331 k-points) on 4 vCPUs (AMD EPYC), summing to 2.0 min.", "BoltzTraP2, band interpolation and Boltzmann transport, 2 runs (5 atoms, 3 bands): 8 s (136 irreducible k-points) and 12 s (331 irreducible k-points) on 4 vCPUs (Intel Xeon).", "Together these used 9.3 vCPU-minutes."]}}